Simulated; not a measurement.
{"subject": "Diffusion of Mg along the Σ9 (114)[1-10] symmetric tilt boundary of W (bcc)", "series": ["Solutes and the host's own atoms diffusing along the Σ9 (114)[1-10] symmetric tilt boundary of W (bcc), in which the moving element changes", "Diffusion of Mg along grain boundaries of W (bcc), in which the boundary changes", "Diffusion of Mg along the Σ9 (114)[1-10] symmetric tilt boundary of metals, in which the host changes"], "method": "Plane-wave PAW r²SCAN, at a cutoff of 330 eV, with no spin–orbit coupling, zero-point energy, tunnelling or entropy. The periodic cell has 136 sites and one defect, 9.0 Å from its images. Its size is fixed, as are the atoms at its second boundary, 13.0 Å away. The perfect crystal's cell has 128 sites, and meshes that are about as dense. A learned potential proposed the defect's forms and the hops between them, some of several atoms at once, within about 4.5 Å of the boundary. An optimiser of ours then relaxed on r²SCAN's forces the forms that might be lowest, and the forms and saddles of the lowest routes, aiming at 0.03 eV/Å, on 4 k-points and with a Gaussian smearing of 0.25 eV. Those runs had no spin. It passed by those of the host's hops that the potential, corrected by the case's DFT results, put about 0.3 eV or more under their route's top. Hops in which atoms pass from site to site in a ring round the cell were left out. Each relaxed hop was traced from end to end, in steps that move no atom by more than about 1 Å, so a short one may have no points but its ends and its top. No frequencies were calculated. Each energy is a single point on 24 k-points, with a search for lower electronic states, extrapolated from a smearing of 0.15 eV. There the program solves a few k-points and interpolates to the rest, and the search's trials take a coarser mesh. The other methods are such single points on r²SCAN's deciding structures, on 24 k-points, scaled to their own volume of W: PBEsol (330 eV, lengths × 0.9952) and RPBE (330 eV, lengths × 1.0091). Lengths, charges and moments are r²SCAN's. A route is a chain of hops that carries Mg on without end, at least partly along the named direction, and its migration barrier is its highest point over that defect's lowest form. A guest and its vacancy or extra atom travel together, within about half the cell's width, so routes on which they part are left out. Each activation energy counts from the lowest state in its own cell, so where the boundary binds the mover it can have a higher one than the crystal and still carry more. An activation energy adds the cost of forming that defect from the lowest state of Mg in the same cell, with the host's atoms taken from or given to the perfect crystal.", "known_errors": "In random cases without a gap, a second search, twice as hard and on another potential, changed the easiest direction's value by 0.03 eV on average (2% of the mean value), and by over 0.1 eV in 4 of 32, and the other direction's by 0.02 eV on average (1% of the mean value), and by over 0.1 eV in 3 of 32. In tests, mostly of metals' grain boundaries, a new search in a cell of about twice the area changed the easiest direction's value by 0.15 eV on average (8% of the mean value), and by over 0.1 eV in 7 of 12, and the other direction's by 0.13 eV on average (6% of the mean value), and by over 0.1 eV in 3 of 11. One ordered boundary or interface at 0 K isn't a real one, which is more disordered and has many routes.", "lab_check": "This sort missed its lab check, of activation energies in metals. Differences between guests in one metal were off by 0.41 eV, or 148% of their measured size. Differences between metals' self-diffusion were off by 0.50 eV, or 54% of their measured size. Most guests' measurements are of the triple product, which includes segregation, and were compared with the route's top over the guest in the perfect crystal. The median of three of our higher-energy boundaries stood for a polycrystal. Each was taken in its easiest direction, though a real polycrystal needs the harder ones too.", "clean_boundary": {"method": "r²SCAN", "crystal": "bcc", "sigma": 9, "disorientation_deg": 38.94, "energy_J_m2": 2.654, "excess_volume_A": 0.35, "work_of_separation_J_m2": 5.47, "roomiest_hole_radius_A": 2.22, "roomiest_hole_radius_in_the_bulk_A": 1.77, "repeat_in_coincidence_cells": 1, "found_by": "A search of 4,197 trials on interatomic potentials, ranked by the learned PET-MAD, varied the grains' slide, the boundary's number of atoms and its repeat, at the crystal's composition. r²SCAN relaxed the lowest candidates, and this is the lowest of those that ended soundly, or the simplest that ties with it."}, "in_the_perfect_crystal": [{"defect": "Mg on a site", "searched": {"PET-MAD": {"starts": 5, "forms": 1}, "r²SCAN": {"forms": 1}}, "forms": [{"form": "A", "Mg": {"neighbours_A": {"W": [2.78, 2.78, 2.78, 2.78, 2.78, 2.78, 2.78, 2.78, 3.14, 3.14, 3.14, 3.14, 3.14, 3.14]}, "next_atom_beyond_those_A": 4.49, "Voronoi_volume_A3": 16.3, "from_the_nearest_W_site_A": 0.0, "Bader_charge_e": 1.59}, "over_the_lowest_form_eV": {"r²SCAN": 0.0}}], "lowest_form_over_the_lowest_state_of_Mg_here_eV": {"r²SCAN": 0.0, "PBEsol": 0.0, "RPBE": 0.0}}, {"defect": "Mg in place of W, with one W vacancy", "searched": {"PET-MAD": {"starts": 25, "forms": 6, "paths": 14}, "r²SCAN": {"forms": 2, "paths": 2}}, "forms": [{"form": "A", "Mg": {"neighbours_A": {"W": [2.75, 2.75, 2.75, 2.83, 2.83, 2.83, 2.95, 3.03, 3.03, 3.03, 3.26, 3.26, 3.26]}, "next_atom_beyond_those_A": 4.28, "Voronoi_volume_A3": 18.3, "from_the_nearest_W_site_A": 0.2, "Bader_charge_e": 1.58}, "emptiest_W_site_before_it_was_emptied": {"neighbours_A": {"W": [2.74, 2.74, 2.74, 2.74, 2.74, 2.74, 2.74, 2.74, 3.17, 3.17, 3.17, 3.17, 3.17, 3.17]}, "next_atom_beyond_those_A": 4.48, "Voronoi_volume_A3": 15.9}, "nearest_atom_to_that_site_now_A": 2.54, "Mg_to_that_A": 2.54, "over_the_lowest_form_eV": {"r²SCAN": 0.0}}, {"form": "B", "Mg": {"neighbours_A": {"W": [2.78, 2.78, 2.79, 2.79, 2.79, 2.79, 2.79, 2.79, 3.13, 3.13, 3.13, 3.14, 3.15, 3.15]}, "next_atom_beyond_those_A": 4.47, "Voronoi_volume_A3": 16.3, "from_the_nearest_W_site_A": 0.01, "Bader_charge_e": 1.59}, "emptiest_W_site_before_it_was_emptied": {"neighbours_A": {"W": [2.74, 2.74, 2.74, 2.74, 2.74, 2.74, 2.74, 2.74, 3.17, 3.17, 3.17, 3.17, 3.17, 3.17]}, "next_atom_beyond_those_A": 4.48, "Voronoi_volume_A3": 15.9}, "nearest_atom_to_that_site_now_A": 2.69, "Mg_to_that_A": 4.47, "over_the_lowest_form_eV": {"r²SCAN": 0.24}}], "lowest_form_over_the_lowest_state_of_Mg_here_eV": {"r²SCAN": 3.39, "PBEsol": 3.26, "RPBE": 3.03}, "main_hops": [{"hop": 1, "between_forms": ["A", "A"], "atoms_that_move_A": [["Mg", 2.34]], "Mg_at_the_top": {"neighbours_A": {"W": [2.7, 2.7, 2.7, 2.7, 2.7, 2.7]}, "next_atom_beyond_those_A": 3.4, "Voronoi_volume_A3": 19.9, "Bader_charge_e": 1.56}, "top_over_its_two_ends_eV": {"r²SCAN": [0.68, 0.68]}, "top_over_the_lowest_form_eV": {"r²SCAN": 0.68}}, {"hop": 2, "between_forms": ["A", "B"], "atoms_that_move_A": [["W", 2.66]], "W_at_the_top": {"neighbours_A": {"W": [2.67, 2.67, 2.67, 2.69, 2.69, 2.7]}, "next_atom_beyond_those_A": 3.22, "Voronoi_volume_A3": 19.4, "Bader_charge_e": 0.03}, "top_over_its_two_ends_eV": {"r²SCAN": [1.93, 1.68]}, "top_over_the_lowest_form_eV": {"r²SCAN": 1.93}}], "lowest_route_in_any_direction": {"hops_in_a_repeat": 7, "repeat_A": 2.74, "highest_hop": 2, "migration_barrier_eV": {"r²SCAN": 1.93, "PBEsol": 1.78, "RPBE": 1.7}}}, {"defect": "Mg as an interstitial, or on a site beside an interstitial W atom", "not_calculated": "The learned potential put this defect's forms, and any routes that it found, over 1 eV above another's."}], "at_the_boundary": [{"defect": "Mg on a site", "searched": {"PET-MAD": {"starts": 28, "forms": 12}, "r²SCAN": {"forms": 1}}, "forms": [{"form": "A", "Mg": {"height_A": 0.06, "neighbours_A": {"W": [2.82, 2.97, 3.02, 3.07, 3.07, 3.12, 3.12, 3.13, 3.13, 3.16, 3.22, 3.36, 3.36, 3.39, 3.39, 3.67, 3.7]}, "next_atom_beyond_those_A": 4.49, "Voronoi_volume_A3": 20.6, "from_the_nearest_W_site_A": 0.3, "Bader_charge_e": 1.6}, "over_the_lowest_form_eV": {"r²SCAN": 0.0}}], "lowest_form_over_the_lowest_state_of_Mg_here_eV": {"r²SCAN": 0.0, "PBEsol": 0.0, "RPBE": 0.0}}, {"defect": "Mg in place of W, with one W vacancy", "searched": {"PET-MAD": {"starts": 282, "forms": 302, "paths": 916}, "r²SCAN": {"forms": 22, "paths": 11, "further_tops_looked_at": 14}}, "forms": [{"form": "A", "Mg": {"height_A": 0.07, "neighbours_A": {"W": [3.05, 3.1, 3.1, 3.11, 3.13, 3.15, 3.15, 3.19, 3.19, 3.22, 3.22, 3.22, 3.25, 3.25, 3.73, 3.74]}, "next_atom_beyond_those_A": 4.29, "Voronoi_volume_A3": 22.1, "from_the_nearest_W_site_A": 0.34, "Bader_charge_e": 1.6}, "emptiest_W_site_before_it_was_emptied": {"height_A": 0.05, "neighbours_A": {"W": [2.59, 2.63, 2.68, 2.69, 2.69, 2.69, 2.69, 2.98, 3.01, 3.08, 3.08]}, "next_atom_beyond_those_A": 4.28, "Voronoi_volume_A3": 15.6}, "nearest_atom_to_that_site_now_A": 2.25, "Mg_to_that_A": 2.48, "over_the_lowest_form_eV": {"r²SCAN": 0.0}}, {"form": "B", "Mg": {"height_A": 1.23, "neighbours_A": {"W": [2.88, 2.88, 2.91, 2.95, 2.95, 2.96, 3.0, 3.14, 3.15]}, "next_atom_beyond_those_A": 3.48, "Voronoi_volume_A3": 21.4, "from_the_nearest_W_site_A": 1.38, "Bader_charge_e": 1.57}, "emptiest_W_site_before_it_was_emptied": {"height_A": 1.31, "neighbours_A": {"W": [2.68, 2.68, 2.69, 2.69, 2.69, 2.69, 2.76, 3.11, 3.17, 3.2, 3.2, 3.46, 3.46]}, "next_atom_beyond_those_A": 4.25, "Voronoi_volume_A3": 16.9}, "nearest_atom_to_that_site_now_A": 1.46, "Mg_to_that_A": 1.46, "over_the_lowest_form_eV": {"r²SCAN": 0.49}}, {"form": "C", "Mg": {"height_A": 1.96, "neighbours_A": {"W": [2.62, 2.75, 2.77, 2.85, 2.89, 3.01, 3.01, 3.09, 3.2, 3.22, 3.26, 3.31]}, "next_atom_beyond_those_A": 3.85, "Voronoi_volume_A3": 19.0, "from_the_nearest_W_site_A": 0.23, "Bader_charge_e": 1.55}, "emptiest_W_site_before_it_was_emptied": {"height_A": 1.45, "neighbours_A": {"W": [2.68, 2.68, 2.69, 2.69, 2.7, 2.7, 2.76, 2.84, 3.11, 3.18, 3.18, 3.28, 3.28]}, "next_atom_beyond_those_A": 4.38, "Voronoi_volume_A3": 16.1}, "nearest_atom_to_that_site_now_A": 1.63, "Mg_to_that_A": 3.3, "host_atoms_well_off_their_sites": 1, "over_the_lowest_form_eV": {"r²SCAN": 1.23}}, {"form": "D", "Mg": {"height_A": 1.77, "neighbours_A": {"W": [2.63, 2.76, 2.82, 2.91, 2.91, 3.04, 3.04, 3.04, 3.22, 3.23, 3.28, 3.32, 3.39]}, "next_atom_beyond_those_A": 3.86, "Voronoi_volume_A3": 19.1, "from_the_nearest_W_site_A": 0.33, "Bader_charge_e": 1.57}, "emptiest_W_site_before_it_was_emptied": {"height_A": 0.05, "neighbours_A": {"W": [2.59, 2.63, 2.68, 2.69, 2.69, 2.69, 2.69, 2.98, 3.01, 3.08, 3.08]}, "next_atom_beyond_those_A": 4.28, "Voronoi_volume_A3": 15.6}, "nearest_atom_to_that_site_now_A": 2.39, "Mg_to_that_A": 4.15, "over_the_lowest_form_eV": {"r²SCAN": 1.44}}, {"form": "E", "Mg": {"height_A": 1.36, "neighbours_A": {"W": [2.65, 2.68, 2.71, 2.76, 2.78, 2.85, 2.93, 2.97, 3.12, 3.23, 3.3, 3.32]}, "next_atom_beyond_those_A": 4.21, "Voronoi_volume_A3": 17.9, "from_the_nearest_W_site_A": 0.16, "Bader_charge_e": 1.54}, "emptiest_W_site_before_it_was_emptied": {"height_A": 0.05, "neighbours_A": {"W": [2.59, 2.63, 2.68, 2.69, 2.69, 2.69, 2.69, 2.98, 3.01, 3.08, 3.08]}, "next_atom_beyond_those_A": 4.28, "Voronoi_volume_A3": 15.6}, "nearest_atom_to_that_site_now_A": 2.29, "Mg_to_that_A": 2.54, "over_the_lowest_form_eV": {"r²SCAN": 1.44}}, {"form": "F", "Mg": {"height_A": 1.52, "neighbours_A": {"W": [2.44, 2.57, 2.63, 2.65, 2.68, 2.78, 2.84, 2.92, 2.99, 3.13]}, "next_atom_beyond_those_A": 3.35, "Voronoi_volume_A3": 15.7, "from_the_nearest_W_site_A": 0.92, "Bader_charge_e": 1.53}, "emptiest_W_site_before_it_was_emptied": {"height_A": 1.45, "neighbours_A": {"W": [2.68, 2.68, 2.69, 2.69, 2.7, 2.7, 2.76, 2.84, 3.11, 3.18, 3.18, 3.28, 3.28]}, "next_atom_beyond_those_A": 4.38, "Voronoi_volume_A3": 16.1}, "nearest_atom_to_that_site_now_A": 1.58, "Mg_to_that_A": 4.4, "host_atoms_well_off_their_sites": 2, "over_the_lowest_form_eV": {"r²SCAN": 1.78}}, {"form": "G", "Mg": {"height_A": 1.81, "neighbours_A": {"W": [2.65, 2.76, 2.79, 2.87, 2.92, 2.94, 3.07, 3.11, 3.23, 3.28, 3.28, 3.35]}, "next_atom_beyond_those_A": 3.93, "Voronoi_volume_A3": 20.9, "from_the_nearest_W_site_A": 0.26, "Bader_charge_e": 1.56}, "emptiest_W_site_before_it_was_emptied": {"height_A": 0.35, "neighbours_A": {"W": [2.68, 2.84, 2.89, 2.89, 2.97, 3.08, 3.08, 3.17, 3.28, 3.28, 3.31, 3.31, 3.4, 3.41, 3.46, 3.46]}, "next_atom_beyond_those_A": 3.97, "Voronoi_volume_A3": 19.9}, "nearest_atom_to_that_site_now_A": 2.56, "Mg_to_that_A": 3.1, "over_the_lowest_form_eV": {"r²SCAN": 1.87}}, {"form": "H", "Mg": {"height_A": 1.32, "neighbours_A": {"W": [2.65, 2.66, 2.73, 2.76, 2.76, 2.8, 2.95, 3.13, 3.16, 3.16, 3.23, 3.23]}, "next_atom_beyond_those_A": 4.0, "Voronoi_volume_A3": 18.1, "from_the_nearest_W_site_A": 0.16, "Bader_charge_e": 1.54}, "emptiest_W_site_before_it_was_emptied": {"height_A": 1.31, "neighbours_A": {"W": [2.68, 2.68, 2.69, 2.69, 2.69, 2.69, 2.76, 3.11, 3.17, 3.2, 3.2, 3.46, 3.46]}, "next_atom_beyond_those_A": 4.25, "Voronoi_volume_A3": 16.9}, "nearest_atom_to_that_site_now_A": 2.46, "Mg_to_that_A": 2.63, "over_the_lowest_form_eV": {"r²SCAN": 2.07}}], "lowest_form_over_the_lowest_state_of_Mg_here_eV": {"r²SCAN": 1.92, "PBEsol": 1.85, "RPBE": 1.79}, "main_hops": [{"hop": 1, "between_forms": ["B", "D"], "atoms_that_move_A": [["W", 2.33], ["Mg", 1.06]], "Mg_at_the_top": {"height_A": 1.56, "neighbours_A": {"W": [2.67, 2.82, 2.93, 2.94, 3.02, 3.05, 3.07, 3.1, 3.15, 3.38]}, "next_atom_beyond_those_A": 3.45, "Voronoi_volume_A3": 20.2, "Bader_charge_e": 1.57}, "top_over_its_two_ends_eV": {"r²SCAN": [2.04, 1.1]}, "top_over_the_lowest_form_eV": {"r²SCAN": 2.53}}, {"hop": 2, "between_forms": ["G", "D"], "atoms_that_move_A": [["W", 2.42]], "W_at_the_top": {"height_A": 0.04, "neighbours_A": {"W": [2.64, 2.68, 2.72, 2.75, 2.81, 2.84]}, "next_atom_beyond_those_A": 3.15, "Voronoi_volume_A3": 21.6, "Bader_charge_e": 0.01}, "top_over_its_two_ends_eV": {"r²SCAN": [0.89, 1.33]}, "top_over_the_lowest_form_eV": {"r²SCAN": 2.76}}, {"hop": 3, "between_forms": ["F", "C"], "atoms_that_move_A": [["Mg", 2.64], ["W", 1.85]], "Mg_at_the_top": {"height_A": 1.69, "neighbours_A": {"W": [2.45, 2.51, 2.63, 2.8, 2.92, 3.04]}, "next_atom_beyond_those_A": 3.22, "Voronoi_volume_A3": 18.9, "Bader_charge_e": 1.51}, "top_over_its_two_ends_eV": {"r²SCAN": [1.4, 1.94]}, "top_over_the_lowest_form_eV": {"r²SCAN": 3.18}}, {"hop": 4, "between_forms": ["E", "H"], "atoms_that_move_A": [["W", 2.54]], "W_at_the_top": {"height_A": 0.61, "neighbours_A": {"W": [2.49, 2.61, 2.7, 2.89, 3.03], "Mg": [2.52]}, "next_atom_beyond_those_A": 3.34, "Voronoi_volume_A3": 19.1, "Bader_charge_e": -0.31}, "top_over_its_two_ends_eV": {"r²SCAN": [1.81, 1.18]}, "top_over_the_lowest_form_eV": {"r²SCAN": 3.25}}], "lowest_route_along_[1-10]": {"hops_in_a_repeat": 10, "repeat_A": {"[1-10]": 4.48, "[22-1]": 0.0}, "highest_hop": 2, "migration_barrier_eV": {"r²SCAN": 2.76, "PBEsol": 2.74, "RPBE": 2.54}}, "lowest_route_along_[22-1]": {"hops_in_a_repeat": 14, "repeat_A": {"[1-10]": 2.24, "[22-1]": 4.75}, "highest_hop": 4, "migration_barrier_eV": {"r²SCAN": 3.25, "PBEsol": 3.22, "RPBE": 3.16}}}, {"defect": "Mg as an interstitial, or on a site beside an interstitial W atom", "searched": {"PET-MAD": {"starts": 188, "forms": 82, "paths": 1568}, "r²SCAN": {"forms": 11, "paths": 7, "further_tops_looked_at": 72}}, "forms": [{"form": "A", "Mg": {"height_A": 0.08, "neighbours_A": {"W": [2.89, 3.08, 3.12, 3.12, 3.12, 3.16, 3.16, 3.18, 3.18, 3.24, 3.25, 3.26, 3.26, 3.38, 3.38, 3.4, 3.4, 3.79, 3.81]}, "next_atom_beyond_those_A": 4.77, "Voronoi_volume_A3": 20.9, "from_the_nearest_W_site_A": 0.28, "Bader_charge_e": 1.62}, "W_atom_farthest_off_a_site": {"height_A": 0.03, "neighbours_A": {"W": [2.45, 2.58, 2.59, 2.62, 2.69, 2.71, 2.77]}, "next_atom_beyond_those_A": 3.26, "Voronoi_volume_A3": 16.3, "from_the_nearest_W_site_A": 1.28}, "Mg_to_that_A": 3.26, "host_atoms_well_off_their_sites": 2, "over_the_lowest_form_eV": {"r²SCAN": 0.0}}, {"form": "B", "Mg": {"height_A": 0.07, "neighbours_A": {"W": [2.9, 3.08, 3.1, 3.12, 3.12, 3.17, 3.17, 3.17, 3.17, 3.24, 3.26, 3.26, 3.26, 3.37, 3.38, 3.4, 3.42, 3.79, 3.79]}, "next_atom_beyond_those_A": 4.77, "Voronoi_volume_A3": 20.9, "from_the_nearest_W_site_A": 0.28, "Bader_charge_e": 1.62}, "W_atom_farthest_off_a_site": {"height_A": 0.03, "neighbours_A": {"W": [2.45, 2.58, 2.59, 2.62, 2.7, 2.71, 2.77]}, "next_atom_beyond_those_A": 3.26, "Voronoi_volume_A3": 16.3, "from_the_nearest_W_site_A": 1.27}, "Mg_to_that_A": 3.26, "host_atoms_well_off_their_sites": 2, "over_the_lowest_form_eV": {"r²SCAN": 0.03}}, {"form": "C", "Mg": {"height_A": 0.09, "neighbours_A": {"W": [2.49, 2.54, 2.57, 2.57, 2.58, 2.59, 2.77]}, "next_atom_beyond_those_A": 3.11, "Voronoi_volume_A3": 15.7, "from_the_nearest_W_site_A": 1.44, "Bader_charge_e": 1.49}, "host_atoms_well_off_their_sites": 1, "over_the_lowest_form_eV": {"r²SCAN": 1.09}}, {"form": "D", "Mg": {"height_A": 1.14, "neighbours_A": {"W": [2.33, 2.51, 2.58, 2.58, 2.63, 2.63]}, "next_atom_beyond_those_A": 3.08, "Voronoi_volume_A3": 15.3, "from_the_nearest_W_site_A": 1.51, "Bader_charge_e": 1.51}, "over_the_lowest_form_eV": {"r²SCAN": 1.48}}, {"form": "E", "Mg": {"height_A": 0.61, "neighbours_A": {"W": [2.43, 2.51, 2.58, 2.73, 2.73, 2.82, 2.93, 2.96, 2.96]}, "next_atom_beyond_those_A": 3.21, "Voronoi_volume_A3": 16.0, "from_the_nearest_W_site_A": 1.61, "Bader_charge_e": 1.52}, "host_atoms_well_off_their_sites": 2, "over_the_lowest_form_eV": {"r²SCAN": 1.54}}, {"form": "F", "Mg": {"height_A": 1.63, "neighbours_A": {"W": [2.54, 2.58, 2.73, 2.73, 2.77, 2.77, 2.79, 2.9, 2.94, 3.0, 3.01, 3.01]}, "next_atom_beyond_those_A": 3.57, "Voronoi_volume_A3": 15.4, "from_the_nearest_W_site_A": 0.3, "Bader_charge_e": 1.57}, "W_atom_farthest_off_a_site": {"height_A": 0.38, "neighbours_A": {"W": [2.43, 2.57, 2.69, 2.69, 2.83, 2.87, 2.99, 2.99, 3.21, 3.21], "Mg": [2.54]}, "next_atom_beyond_those_A": 3.88, "Voronoi_volume_A3": 15.7, "from_the_nearest_W_site_A": 1.54}, "Mg_to_that_A": 2.54, "host_atoms_well_off_their_sites": 2, "over_the_lowest_form_eV": {"r²SCAN": 1.87}}, {"form": "G", "Mg": {"height_A": 1.45, "neighbours_A": {"W": [2.59, 2.67, 2.73, 2.73, 2.77, 2.8, 2.8, 2.96, 3.03, 3.05, 3.05, 3.41, 3.41]}, "next_atom_beyond_those_A": 3.89, "Voronoi_volume_A3": 16.3, "from_the_nearest_W_site_A": 0.28, "Bader_charge_e": 1.56}, "W_atom_farthest_off_a_site": {"height_A": 1.07, "neighbours_A": {"W": [2.31, 2.45, 2.62, 2.62, 2.69, 2.76, 2.8]}, "next_atom_beyond_those_A": 3.05, "Voronoi_volume_A3": 15.4, "from_the_nearest_W_site_A": 1.43}, "Mg_to_that_A": 3.89, "host_atoms_well_off_their_sites": 2, "over_the_lowest_form_eV": {"r²SCAN": 2.38}}], "lowest_form_over_the_lowest_state_of_Mg_here_eV": {"r²SCAN": 1.71, "PBEsol": 1.62, "RPBE": 1.49}, "main_hops": [{"hop": 1, "between_forms": ["C", "D"], "atoms_that_move_A": [["Mg", 1.92], ["W", 1.55]], "Mg_at_the_top": {"height_A": 0.85, "neighbours_A": {"W": [2.32, 2.4, 2.62, 2.73, 2.81, 2.84, 2.88, 2.95]}, "next_atom_beyond_those_A": 3.12, "Voronoi_volume_A3": 16.0, "Bader_charge_e": 1.53}, "top_over_its_two_ends_eV": {"r²SCAN": [0.82, 0.43]}, "top_over_the_lowest_form_eV": {"r²SCAN": 1.9}}, {"hop": 2, "between_forms": ["E", "G"], "atoms_that_move_A": [["Mg", 1.38], ["W", 1.3], ["W", 0.9], ["W", 0.9]], "Mg_at_the_top": {"height_A": 1.45, "neighbours_A": {"W": [2.58, 2.67, 2.73, 2.73, 2.77, 2.8, 2.8, 2.96, 3.03, 3.05, 3.05, 3.41, 3.41]}, "next_atom_beyond_those_A": 3.89, "Voronoi_volume_A3": 16.3, "Bader_charge_e": 1.56}, "top": "Its higher end, as no barrier was found between the two.", "top_over_its_two_ends_eV": {"r²SCAN": [0.84, 0.0]}, "top_over_the_lowest_form_eV": {"r²SCAN": 2.38}}, {"hop": 3, "between_forms": ["F", "G"], "atoms_that_move_A": [["W", 1.57], ["W", 1.56]], "W_at_the_top": {"height_A": 1.12, "neighbours_A": {"W": [2.47, 2.56, 2.72, 2.73, 2.89, 2.89, 3.08, 3.09, 3.17, 3.23], "Mg": [2.76]}, "next_atom_beyond_those_A": 3.75, "Voronoi_volume_A3": 16.7, "Bader_charge_e": -0.34}, "top_over_its_two_ends_eV": {"r²SCAN": [1.15, 0.64]}, "top_over_the_lowest_form_eV": {"r²SCAN": 3.01}}], "lowest_route_along_[1-10]": {"hops_in_a_repeat": 4, "repeat_A": {"[1-10]": 4.48, "[22-1]": 0.0}, "highest_hop": 1, "migration_barrier_eV": {"r²SCAN": 1.9, "PBEsol": 1.98, "RPBE": 2.06}}, "lowest_route_along_[22-1]": {"hops_in_a_repeat": 6, "repeat_A": {"[1-10]": 2.24, "[22-1]": 4.75}, "highest_hop": 3, "migration_barrier_eV": {"r²SCAN": 3.01, "PBEsol": 2.98, "RPBE": 3.03}}}], "result": {"in the perfect crystal": {"carried_in_r²SCAN_by": "Mg in place of W, with one W vacancy", "activation_energy_eV": {"r²SCAN": 5.32, "PBEsol": 5.04, "RPBE": 4.74}}, "along [1-10]": {"carried_in_r²SCAN_by": "Mg as an interstitial, or on a site beside an interstitial W atom", "activation_energy_eV": {"r²SCAN": 3.61, "PBEsol": 3.6, "RPBE": 3.55}}, "along [22-1]": {"carried_in_r²SCAN_by": "Mg as an interstitial, or on a site beside an interstitial W atom", "activation_energy_eV": {"r²SCAN": 4.72, "PBEsol": 4.6, "RPBE": 4.53}}, "segregation_energy_eV_negative_if_bound": {"r²SCAN": -1.36, "PBEsol": -1.28, "RPBE": -1.29}, "easiest_top_over_the_lowest_state_in_the_perfect_crystal_eV": {"r²SCAN": 2.25, "PBEsol": 2.32, "RPBE": 2.26}, "easiest_direction_less_the_perfect_crystal_eV": {"r²SCAN": -1.7, "PBEsol": -1.43, "RPBE": -1.18}, "agreement": "The methods agree on the sign. In r²SCAN, PBEsol and RPBE the activation energy is lower along the boundary. They span 0.52 eV, or 31% of the largest.", "with_the_segregation_energy_counted": {"about": "That difference plus the segregation energy is the change in the activation energy of the flux of Mg, while it's dilute and in equilibrium with the perfect crystal. A strongly bound one soon fills its sites, and then gains less.", "easiest_direction_less_the_perfect_crystal_eV": {"r²SCAN": -3.07, "PBEsol": -2.72, "RPBE": -2.47}, "agreement": "The methods agree on the sign. In r²SCAN, PBEsol and RPBE that flux has a lower activation energy along the boundary. They span 0.60 eV, or 20% of the largest."}, "log10_rates": {"about": "The common logarithm of (kT/h) exp(−E/kT), per second, with that activation energy as E. The prefactor is assumed, and entropies and correlation are left out, so it may be off by a few powers of ten.", "at_100_C": {"easiest direction": {"r²SCAN": -35.9, "PBEsol": -35.7, "RPBE": -35.1, "spread": 0.8}, "perfect crystal": {"r²SCAN": -59.0, "PBEsol": -55.2, "RPBE": -51.1, "spread": 7.9}}, "at_400_C": {"easiest direction": {"r²SCAN": -13.9, "PBEsol": -13.8, "RPBE": -13.4, "spread": 0.5}, "perfect crystal": {"r²SCAN": -26.7, "PBEsol": -24.6, "RPBE": -22.3, "spread": 4.4}}}}, "structures": {"of": "Mg as an interstitial, or on a site beside an interstitial W atom, at the boundary, relaxed in r²SCAN", "cell_A": [[8.9633, 0.0, 0.0], [0.0, 9.507, 0.0], [0.0, 0.0, 26.0919]], "boundary_at_z_A": 13.05, "symbols": "W W W W W W W W W W W W W W W W W W W W W W W W W W W W W W W W W W W W W W W W W W W W W W W W W W W W W W W W W W W W W W W W W W W W W W W W W W W W W W W W W W W W W W W W W W W W W W W W W W W W W W W W W W W W W W W W W W W W W W W W W W W W W W W W W W W W W W W W Mg", "lowest_form_A": [[-1.12, 2.42, 0.05], [1.12, 4.51, 0.35], [1.12, 1.89, 1.45], [1.12, 1.8, 24.79], [3.36, 2.42, 0.05], [5.6, 4.51, 0.35], [5.6, 1.89, 1.45], [5.6, 1.8, 24.79], [1.12, 7.17, 0.05], [3.36, 9.26, 0.35], [3.36, 6.64, 1.45], [3.36, 6.55, 24.79], [5.6, 7.17, 0.05], [7.84, 9.26, 0.35], [7.84, 6.64, 1.45], [7.84, 6.55, 24.79], [-1.12, 4.04, 2.1], [3.36, 1.34, 2.84], [1.12, 3.47, 3.58], [1.12, 0.81, 4.34], [-1.12, 2.93, 5.07], [3.36, 0.29, 5.8], [1.12, 2.4, 6.55], [-1.12, 4.51, 7.3], [3.36, 1.88, 8.02], [1.12, 3.98, 8.76], [1.11, 1.32, 9.51], [-1.12, 3.47, 10.34], [3.36, 0.74, 10.93], [1.17, 2.81, 11.67], [3.36, 2.08, 13.1], [1.09, 0.3, 13.46], [1.17, 2.85, 14.57], [3.36, 0.71, 15.29], [-1.12, 3.44, 15.9], [1.11, 1.28, 16.71], [1.12, 3.93, 17.49], [3.36, 1.82, 18.21], [-1.12, 4.46, 18.93], [1.12, 2.35, 19.69], [3.36, 0.24, 20.43], [-1.12, 2.87, 21.16], [1.12, 0.74, 21.9], [1.12, 3.4, 22.66], [3.36, 1.27, 23.42], [-1.12, 3.98, 24.09], [3.36, 4.04, 2.1], [7.84, 1.34, 2.84], [5.6, 3.47, 3.58], [5.6, 0.81, 4.34], [3.36, 2.93, 5.06], [7.84, 0.29, 5.81], [5.61, 2.4, 6.55], [3.36, 4.51, 7.28], [7.84, 1.88, 8.05], [5.6, 3.98, 8.76], [5.62, 1.32, 9.51], [3.36, 3.44, 10.27], [7.84, 0.76, 11.02], [5.55, 2.81, 11.67], [7.84, 2.36, 13.1], [5.63, 0.3, 13.47], [5.55, 2.85, 14.57], [7.84, 0.73, 15.2], [3.36, 3.41, 15.97], [5.61, 1.28, 16.71], [5.6, 3.93, 17.49], [7.84, 1.83, 18.18], [3.36, 4.46, 18.95], [5.61, 2.35, 19.69], [7.84, 0.24, 20.42], [3.36, 2.86, 21.17], [5.6, 0.74, 21.9], [5.6, 3.41, 22.66], [7.84, 1.27, 23.41], [3.36, 3.98, 24.09], [1.12, 8.8, 2.1], [5.6, 6.09, 2.84], [3.36, 8.23, 3.58], [3.36, 5.56, 4.34], [1.12, 7.69, 5.05], [5.6, 5.05, 5.81], [3.36, 7.16, 6.54], [1.11, 9.27, 7.3], [5.6, 6.64, 8.01], [3.36, 8.76, 8.74], [3.36, 6.11, 9.49], [1.12, 8.24, 10.29], [5.51, 5.57, 10.86], [3.36, 7.74, 11.68], [5.55, 7.2, 13.12], [0.11, 4.84, 13.08], [3.36, 7.7, 14.56], [5.53, 5.54, 15.36], [1.11, 8.18, 15.97], [3.36, 6.06, 16.75], [3.36, 8.71, 17.49], [5.6, 6.59, 18.23], [1.12, 9.22, 18.94], [3.36, 7.1, 19.7], [5.6, 4.99, 20.44], [1.12, 7.63, 21.17], [3.36, 5.5, 21.9], [3.36, 8.16, 22.67], [5.6, 6.02, 23.42], [1.12, 8.74, 24.1], [5.6, 8.8, 2.1], [10.08, 6.09, 2.84], [7.84, 8.23, 3.58], [7.84, 5.56, 4.34], [5.6, 7.69, 5.05], [10.08, 5.05, 5.81], [7.84, 7.16, 6.56], [5.61, 9.26, 7.3], [10.08, 6.64, 8.01], [7.84, 8.75, 8.78], [7.84, 6.09, 9.55], [5.61, 8.24, 10.29], [10.17, 5.57, 10.86], [7.84, 7.67, 11.73], [10.14, 7.2, 13.12], [6.62, 4.84, 13.08], [7.84, 7.59, 14.51], [10.16, 5.54, 15.36], [5.61, 8.18, 15.97], [7.84, 6.04, 16.71], [7.84, 8.7, 17.45], [10.08, 6.59, 18.23], [5.61, 9.22, 18.94], [7.84, 7.1, 19.69], [10.08, 4.99, 20.44], [5.61, 7.62, 21.18], [7.84, 5.5, 21.9], [7.84, 8.16, 22.66], [10.08, 6.02, 23.42], [5.6, 8.74, 24.1], [3.36, 4.97, 13.12]], "top_of_the_easiest_route_A": [[-1.12, 2.42, 0.05], [1.12, 4.51, 0.35], [1.12, 1.89, 1.45], [1.12, 1.8, 24.79], [3.36, 2.42, 0.05], [5.6, 4.51, 0.35], [5.6, 1.89, 1.45], [5.6, 1.8, 24.79], [1.12, 7.17, 0.05], [3.36, 9.26, 0.35], [3.36, 6.64, 1.45], [3.36, 6.55, 24.79], [5.6, 7.17, 0.05], [7.84, 9.26, 0.35], [7.84, 6.64, 1.45], [7.84, 6.55, 24.79], [-1.14, 4.04, 2.1], [3.34, 1.34, 2.85], [1.08, 3.48, 3.58], [1.07, 0.81, 4.34], [-1.17, 2.94, 5.07], [3.3, 0.3, 5.81], [1.05, 2.41, 6.56], [-1.21, 4.52, 7.3], [3.28, 1.88, 8.03], [1.01, 4.0, 8.74], [1.02, 1.33, 9.53], [-1.25, 3.46, 10.31], [3.28, 0.77, 11.0], [1.01, 2.88, 11.66], [3.33, 2.33, 13.08], [1.17, 0.26, 13.46], [3.44, 0.72, 15.18], [-1.01, 3.41, 15.95], [1.21, 1.29, 16.68], [1.23, 3.94, 17.45], [3.44, 1.8, 18.19], [-1.02, 4.45, 18.94], [1.19, 2.34, 19.68], [3.42, 0.23, 20.42], [-1.06, 2.86, 21.16], [1.17, 0.74, 21.89], [1.16, 3.4, 22.66], [3.38, 1.26, 23.41], [-1.1, 3.98, 24.09], [3.34, 4.04, 2.1], [7.82, 1.34, 2.85], [5.57, 3.48, 3.59], [5.56, 0.82, 4.35], [3.31, 2.94, 5.07], [7.78, 0.3, 5.82], [5.53, 2.41, 6.56], [3.28, 4.52, 7.29], [7.75, 1.88, 8.04], [5.51, 4.01, 8.79], [5.52, 1.33, 9.55], [3.25, 3.4, 10.21], [7.75, 0.78, 11.0], [5.51, 2.96, 11.74], [7.84, 2.34, 13.09], [5.65, 0.26, 13.46], [5.7, 2.81, 14.56], [7.94, 0.74, 15.2], [3.48, 3.38, 16.0], [5.69, 1.27, 16.71], [5.72, 3.91, 17.51], [7.94, 1.81, 18.18], [3.44, 4.45, 18.94], [5.67, 2.34, 19.69], [7.91, 0.23, 20.42], [3.42, 2.86, 21.16], [5.65, 0.74, 21.89], [5.64, 3.4, 22.66], [7.87, 1.27, 23.41], [3.38, 3.98, 24.09], [1.1, 8.8, 2.1], [5.58, 6.1, 2.85], [3.33, 8.23, 3.59], [3.32, 5.57, 4.34], [1.06, 7.69, 5.06], [5.54, 5.05, 5.81], [3.29, 7.17, 6.56], [1.05, 9.27, 7.31], [5.5, 6.65, 8.03], [3.27, 8.76, 8.78], [3.25, 6.1, 9.53], [1.02, 8.25, 10.3], [5.49, 5.54, 11.0], [3.29, 7.72, 11.72], [5.59, 7.11, 13.11], [4.16, 4.95, 13.96], [3.42, 7.64, 14.52], [5.91, 5.54, 15.41], [1.22, 8.18, 15.94], [3.48, 6.05, 16.73], [3.45, 8.69, 17.45], [5.7, 6.58, 18.22], [1.2, 9.21, 18.92], [3.44, 7.1, 19.69], [5.67, 4.99, 20.43], [1.18, 7.62, 21.16], [3.41, 5.49, 21.89], [3.4, 8.16, 22.66], [5.63, 6.02, 23.42], [1.14, 8.73, 24.09], [5.58, 8.8, 2.1], [10.06, 6.1, 2.85], [7.81, 8.23, 3.58], [7.8, 5.57, 4.34], [5.55, 7.7, 5.06], [10.02, 5.06, 5.81], [7.77, 7.17, 6.56], [5.52, 9.28, 7.31], [9.99, 6.65, 8.01], [7.75, 8.77, 8.78], [7.69, 6.12, 9.51], [5.51, 8.23, 10.32], [9.74, 5.59, 10.84], [7.76, 7.72, 11.73], [10.04, 7.13, 13.09], [7.93, 4.99, 13.44], [7.91, 7.65, 14.52], [10.2, 5.5, 15.21], [5.7, 8.2, 15.96], [8.03, 6.06, 16.74], [7.94, 8.7, 17.45], [10.19, 6.58, 18.19], [5.68, 9.21, 18.93], [7.92, 7.1, 19.69], [10.15, 4.99, 20.43], [5.66, 7.62, 21.17], [7.89, 5.49, 21.89], [7.88, 8.16, 22.66], [10.11, 6.02, 23.42], [5.62, 8.73, 24.09], [1.2, 2.91, 14.49], [2.66, 4.99, 12.2]]}, "run_times": ["search for forms and paths on the learned potential PET-MAD, 26 runs (127 to 137 atoms): 1 to 3,265 s each on 8 vCPUs (AMD EPYC 9755).", "search for forms and paths on the learned potential PET-MAD, 2 runs (135 to 137 atoms): 7,654 to 8,091 s each on 16 vCPUs (AMD EPYC 9755).", "force constants on the learned potential PET-MAD, from which DFT's optimiser starts, 17 runs (135 to 137 atoms): 47 to 331 s each on 8 vCPUs (AMD EPYC 9755).", "r²SCAN relaxations of forms, paths and saddles in the DFT code, 27 runs (135 to 137 atoms): 9 to 182 s each on one H100.", "r²SCAN single point, with a search for lower electronic states, in the DFT code, 28 runs (127 to 137 atoms): 27 to 51 s each on one H100.", "PBEsol stresses of the perfect crystal, for its lattice, in the DFT code (1 atoms): 4 s on 16 vCPUs (AMD EPYC).", "PBEsol single point, with a search for lower electronic states, in the DFT code, 11 runs (127 to 137 atoms): 17 to 28 s each on one H100.", "RPBE stresses of the perfect crystal, for its lattice, in the DFT code (1 atoms): 5 s on 16 vCPUs (AMD EPYC).", "RPBE single point, with a search for lower electronic states, in the DFT code, 11 runs (127 to 137 atoms): 16 to 25 s each on one H100.", "r²SCAN single point, with a search for lower electronic states, in the DFT code (136 atoms): 35 s on one H200.", "PBEsol single point, with a search for lower electronic states, in the DFT code, 2 runs (128 to 136 atoms): 88 to 303 s each on 16 vCPUs (AMD EPYC).", "RPBE single point, with a search for lower electronic states, in the DFT code, 2 runs (128 to 136 atoms): 81 to 293 s each on 16 vCPUs (AMD EPYC).", "r²SCAN relaxations of forms, paths and saddles in the DFT code, 5 runs (127 to 128 atoms): 307 to 524 s each on 8 vCPUs (AMD EPYC 9755).", "r²SCAN single point, with a search for lower electronic states, in the DFT code (128 atoms): 241 s on 16 vCPUs (AMD EPYC)."]}